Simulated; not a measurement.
{"series": "The residual resistivity of amorphous Ru–Si–N with about 10 at.% N", "what_changes": "the share of Si, in place of Ru", "about": "These values are gathered from the members' own records, and the series may have further members that aren't given here. A pair of members is compared in the methods that have both. The methods disagree on it if two put it in opposite orders, each by more than any stated margin, and it's otherwise too close to tell if one is within that margin. Signs are counted likewise. A percentage is null where the mean size is within the margin. Agreement between methods doesn't show that they're right.", "quantities": [{"quantity": "the residual resistivity, in µΩ·cm", "methods_and_checks": ["The Kubo–Greenwood formula on plane-wave DFT in VASP, with our own extrapolation from an added scattering rate η to none, in three glasses of about 140 atoms that a learned potential quenched, with their atoms at rest after relaxations by a learned potential and then PBEsol. The cells' scatter leaves a value unsure by several per cent or more, in all the methods alike, so close members' order is unsure. We haven't tested the size of the glass's cell, or the speed of its quench. This method missed its lab check on glasses. r²SCAN (or PBEsol, for one with moments) was off by a factor of 1.5 on average, where our limit for passing is 1.35, against the measured resistivities of 14 amorphous alloys of transition metals with Si, Al or N. It was too low for 12 of them, and sevenfold too low for the richest in Si. It also put two of Ti with Si in the wrong order, among three pairs that differ only in composition. All were of two elements, only one had N, and none had Cu, Ru, Rh, Ir, B, C, O or two transition metals."], "members": [{"member": "17.9 at.% Si", "note": "Its Si atoms have on average 0.0 N within 2.2 Å. So fast a quench keeps much of the melt's chemical order, and a real film may have more such bonds, and another resistivity.", "r²SCAN": 141.0, "PBEsol": 135.0, "LDA": 135.0}, {"member": "35.7 at.% Si", "note": "Its Si atoms have on average 0.2 N within 2.2 Å. So fast a quench keeps much of the melt's chemical order, and a real film may have more such bonds, and another resistivity.", "r²SCAN": 253.0, "PBEsol": 237.0, "LDA": 234.0}, {"member": "54.3 at.% Si", "note": "Above about 300 µΩ·cm, localisation and the functionals' too small gaps matter, so the true value may be far higher. In our lab check, glasses with 65% of Si or more came out too low, by up to sevenfold. Its Si atoms have on average 0.6 N within 2.2 Å. So fast a quench keeps much of the melt's chemical order, and a real film may have more such bonds, and another resistivity.", "r²SCAN": 762.0, "PBEsol": 673.0, "LDA": 663.0}], "agreement": {"margin": 10.0, "all methods": {"on_each_member's_sign": {"agree": 3, "disagree": 0}, "on_each_pair's_order": {"agree": 3, "disagree": 0}}, "PBEsol against r²SCAN": {"on_each_member's_sign": {"agree": 3, "disagree": 0}, "on_each_pair's_order": {"agree": 3, "disagree": 0}, "mean_difference": -37.0, "mean_absolute_difference_as_percent_of_the_mean_size": 9.6, "mean_absolute_difference_in_changes_between_members_as_percent_of_their_mean_size": 13.4}, "LDA against r²SCAN": {"on_each_member's_sign": {"agree": 3, "disagree": 0}, "on_each_pair's_order": {"agree": 3, "disagree": 0}, "mean_difference": -41.3, "mean_absolute_difference_as_percent_of_the_mean_size": 10.7, "mean_absolute_difference_in_changes_between_members_as_percent_of_their_mean_size": 15.0}}}]}